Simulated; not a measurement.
{"material": "amorphous Hf₀.₇Tb₀.₃O₁.₈₅ on GaN", "family": "amorphous insulators on GaN and silicon carbide", "design": {"channel": "GaN", "host": "Hf", "guest": "Tb", "share": 0.3, "nitrogen": 0}, "what": "one periodic stack of amorphous Hf₀.₇Tb₀.₃O₁.₈₅ and GaN(0001), with two interfaces", "formula": "Ga120Hf28Tb12H18N120O83", "method": "Quenched from the melt with the learned potential PET-MAD, and partly relaxed in r²SCAN (our DFT code) with the channel's inner planes held. The barriers use this stack's line-up, HSE06 edges for the channel, and dielectric-dependent PBE0 edges for the vibrating glass. The channel is two mirrored halves, whose backs are capped with hydrogen and face each other across a gap.", "check_against_measurements": {"summary": "Barriers for holes were compared with 18 photoemission values from three groups, mostly of simple oxides on GaN. A change of insulator within one group's values was 0.63 eV off, against 1.03 eV for predicting no change, but among the metal oxides alone it was hardly better than predicting no change. Barriers for electrons failed the same check (1.6 eV off, no better than no change), and oxynitrides, the interface's own dipole and the other properties are unchecked.", "properties": {"barrier for holes": {"bar": "missed, with an error in a change of 0.63 eV, where 0.5 was allowed and predicting no change gives 1.03", "least_change_taken_as_resolved": "0.65 eV"}}, "failed": {"barrier for electrons": "an error in a change of 1.63 eV, against a bar of 0.50 and 1.60 for predicting no change"}}, "known_limit": "Against 12 measured cases on GaN and SiC, ten of this method's conduction edges were within about 0.8 eV, as often high as low. MgO's was about 3 eV too low, and that of an oxide of Al and Ti 1.5 eV too high. So a change in the barrier for electrons between insulators was no better than predicting none. Where our DFT code holds a lanthanide's 4f shell in the core, it uses pslibrary's PAW files with an added f projector. That projector was set by agreement with VASP, so a repeat in VASP isn't wholly independent.", "caveats": ["The learned potential treated Tb as Y. DFT has Tb with its 4f shell in the core, so the edges leave out any 4f levels.", "By our own rule, a cell is partly crystallised if its cations' strongest Bragg peak is over half a perfect crystal's. Glassy ones have 0.15 to 0.4 of it, and some lie between.", "The hybrid's gaps of these glasses can miss those of real films by about 2 eV either way. Silica's is 9.9 eV against a measured 8.9 (Afanas'ev and Stesmans, 2000), and MgO's barriers on GaN are 2.3 eV for holes and 0.1 for electrons, against a measured 1.2 and 2.8 (Supardan and colleagues, 2019)."], "against_photoemission": "This very pair wasn't compared. In the check's HfO₂ on GaN, the barrier for holes is 0.31 eV above the median of 2 series of measurements (whose values span 1.3 eV). This design may miss by another amount.", "quench_ps": 14.1, "partly_crystallised": false, "strongest_bragg_peak_of_the_cations": 0.253, "barriers_ev": {"electrons": 2.001, "holes": 0.899}, "r2scan_gap_at_one_k_point_ev": 2.26, "largest_force_left_ev_angstrom": 0.042, "structure_from_learned_potential": {"lattice_angstrom": [[9.567, 5.524, 0.0], [-9.567, 5.524, 0.0], [0.0, 0.0, 47.422]], "sites_fractional": [["Ga", 0.0057, 0.5005, 0.5923], ["Ga", 0.1687, 0.8318, 0.5924], ["Ga", 0.9986, 0.9972, 0.5913], ["Ga", 0.1677, 0.332, 0.5912], ["Ga", 0.3362, 0.6715, 0.59], ["Ga", 0.3283, 0.1621, 0.5888], ["Ga", 0.4958, 0.4898, 0.5906], ["Ga", 0.6651, 0.8289, 0.5932], ["Ga", 0.5046, 0.9998, 0.5915], ["Ga", 0.6617, 0.3275, 0.5932], ["Ga", 0.8243, 0.6584, 0.5921], ["Ga", 0.835, 0.1663, 0.5918], ["N", 0.1668, 0.6668, 0.5775], ["N", 0.3349, 0.9963, 0.5781], ["N", 0.1618, 0.164, 0.577], ["N", 0.3341, 0.5007, 0.5782], ["N", 0.5044, 0.834, 0.5776], ["N", 0.4997, 0.3278, 0.5769], ["N", 0.6613, 0.6625, 0.5782], ["N", 0.8303, 0.996, 0.5788], ["N", 0.6684, 0.1667, 0.5783], ["N", 0.8322, 0.4947, 0.5799], ["N", 0.9973, 0.8269, 0.5793], ["N", 0.0005, 0.3319, 0.5781], ["Ga", 0.1662, 0.6667, 0.5367], ["Ga", 0.3336, 0.9989, 0.5369], ["Ga", 0.1655, 0.1665, 0.5363], ["Ga", 0.3335, 0.5, 0.5369], ["Ga", 0.5013, 0.8337, 0.5367], ["Ga", 0.5008, 0.333, 0.5363], ["Ga", 0.6661, 0.6667, 0.5371], ["Ga", 0.8325, 0.9993, 0.5373], ["Ga", 0.667, 0.1671, 0.5372], ["Ga", 0.8331, 0.4989, 0.5378], ["Ga", 0.9998, 0.8323, 0.5375], ["Ga", 0.9999, 0.3331, 0.537], ["N", 0.0, 0.5, 0.5234], ["N", 0.1667, 0.8333, 0.5234], ["N", 0.0, 0.0, 0.5234], ["N", 0.1667, 0.3333, 0.5234], ["N", 0.3333, 0.6667, 0.5234], ["N", 0.3333, 0.1667, 0.5234], ["N", 0.5, 0.5, 0.5234], ["N", 0.6667, 0.8333, 0.5234], ["N", 0.5, 0.0, 0.5234], ["N", 0.6667, 0.3333, 0.5234], ["N", 0.8333, 0.6667, 0.5234], ["N", 0.8333, 0.1667, 0.5234], ["Ga", 0.0, 0.5, 0.4821], ["Ga", 0.1667, 0.8333, 0.4821], ["Ga", 0.0, 0.0, 0.4821], ["Ga", 0.1667, 0.3333, 0.4821], ["Ga", 0.3333, 0.6667, 0.4821], ["Ga", 0.3333, 0.1667, 0.4821], ["Ga", 0.5, 0.5, 0.4821], ["Ga", 0.6667, 0.8333, 0.4821], ["Ga", 0.5, 0.0, 0.4821], ["Ga", 0.6667, 0.3333, 0.4821], ["Ga", 0.8333, 0.6667, 0.4821], ["Ga", 0.8333, 0.1667, 0.4821], ["N", 0.1667, 0.6667, 0.4686], ["N", 0.3333, 1.0, 0.4686], ["N", 0.1667, 0.1667, 0.4686], ["N", 0.3333, 0.5, 0.4686], ["N", 0.5, 0.8333, 0.4686], ["N", 0.5, 0.3333, 0.4686], ["N", 0.6667, 0.6667, 0.4686], ["N", 0.8333, 1.0, 0.4686], ["N", 0.6667, 0.1667, 0.4686], ["N", 0.8333, 0.5, 0.4686], ["N", 0.0, 0.8333, 0.4686], ["N", 1.0, 0.3333, 0.4686], ["Ga", 0.1667, 0.6667, 0.4274], ["Ga", 0.3333, 1.0, 0.4274], ["Ga", 0.1667, 0.1667, 0.4274], ["Ga", 0.3333, 0.5, 0.4274], ["Ga", 0.5, 0.8333, 0.4274], ["Ga", 0.5, 0.3333, 0.4274], ["Ga", 0.6667, 0.6667, 0.4274], ["Ga", 0.8333, 1.0, 0.4274], ["Ga", 0.6667, 0.1667, 0.4274], ["Ga", 0.8333, 0.5, 0.4274], ["Ga", 0.0, 0.8333, 0.4274], ["Ga", 1.0, 0.3333, 0.4274], ["N", 0.0, 0.5, 0.4139], ["N", 0.1667, 0.8333, 0.4139], ["N", 0.0, 0.0, 0.4139], ["N", 0.1667, 0.3333, 0.4139], ["N", 0.3333, 0.6667, 0.4139], ["N", 0.3333, 0.1667, 0.4139], ["N", 0.5, 0.5, 0.4139], ["N", 0.6667, 0.8333, 0.4139], ["N", 0.5, 0.0, 0.4139], ["N", 0.6667, 0.3333, 0.4139], ["N", 0.8333, 0.6667, 0.4139], ["N", 0.8333, 0.1667, 0.4139], ["Ga", 0.0, 0.5, 0.3726], ["Ga", 0.1667, 0.8333, 0.3726], ["Ga", 0.0, 0.0, 0.3726], ["Ga", 0.1667, 0.3333, 0.3726], ["Ga", 0.3333, 0.6667, 0.3726], ["Ga", 0.3333, 0.1667, 0.3726], ["Ga", 0.5, 0.5, 0.3726], ["Ga", 0.6667, 0.8333, 0.3726], ["Ga", 0.5, 0.0, 0.3726], ["Ga", 0.6667, 0.3333, 0.3726], ["Ga", 0.8333, 0.6667, 0.3726], ["Ga", 0.8333, 0.1667, 0.3726], ["N", 0.1667, 0.6667, 0.3591], ["N", 0.3333, 1.0, 0.3591], ["N", 0.1667, 0.1667, 0.3591], ["N", 0.3333, 0.5, 0.3591], ["N", 0.5, 0.8333, 0.3591], ["N", 0.5, 0.3333, 0.3591], ["N", 0.6667, 0.6667, 0.3591], ["N", 0.8333, 1.0, 0.3591], ["N", 0.6667, 0.1667, 0.3591], ["N", 0.8333, 0.5, 0.3591], ["N", 0.0, 0.8333, 0.3591], ["N", 1.0, 0.3333, 0.3591], ["H", 0.3333, 1.0, 0.3376], ["H", 0.1667, 0.1667, 0.3376], ["H", 0.3333, 0.5, 0.3376], ["H", 0.5, 0.8333, 0.3376], ["H", 0.6667, 0.6667, 0.3376], ["H", 0.6667, 0.1667, 0.3376], ["H", 0.8333, 0.5, 0.3376], ["H", 0.0, 0.8333, 0.3376], ["H", 1.0, 0.3333, 0.3376], ["Ga", 0.9999, 0.5, 0.001], ["Ga", 0.1633, 0.832, 0.9999], ["Ga", 0.9946, 0.995, 0.003], ["Ga", 0.1657, 0.3326, 0.007], ["Ga", 0.3359, 0.6687, 0.0006], ["Ga", 0.332, 0.165, 0.9965], ["Ga", 0.5043, 0.5053, 0.9977], ["Ga", 0.6659, 0.8348, 0.0033], ["Ga", 0.4976, 0.9995, 0.9982], ["Ga", 0.6608, 0.3279, 0.0003], ["Ga", 0.8311, 0.6657, 0.9996], ["Ga", 0.8323, 0.1657, 0.9986], ["N", 0.1673, 0.6665, 0.0134], ["N", 0.3312, 0.001, 0.0128], ["N", 0.1672, 0.1651, 0.0129], ["N", 0.3339, 0.5001, 0.0132], ["N", 0.4981, 0.8362, 0.0145], ["N", 0.4955, 0.3332, 0.0118], ["N", 0.6673, 0.6671, 0.0144], ["N", 0.8331, 0.003, 0.0152], ["N", 0.6649, 0.1639, 0.0127], ["N", 0.8286, 0.4955, 0.0136], ["N", 0.998, 0.8293, 0.0143], ["N", 0.9984, 0.3316, 0.014], ["Ga", 0.167, 0.6671, 0.0546], ["Ga", 0.3335, 0.0004, 0.0539], ["Ga", 0.1678, 0.165, 0.0552], ["Ga", 0.3358, 0.5021, 0.0552], ["Ga", 0.4998, 0.8347, 0.0551], ["Ga", 0.4991, 0.3333, 0.0537], ["Ga", 0.6672, 0.6663, 0.0549], ["Ga", 0.8331, 0.0009, 0.0555], ["Ga", 0.6661, 0.1657, 0.0542], ["Ga", 0.8321, 0.4995, 0.0546], ["Ga", 0.9996, 0.8315, 0.0551], ["Ga", 0.9978, 0.3327, 0.0555], ["N", 0.0, 0.5, 0.0683], ["N", 0.1667, 0.8333, 0.0683], ["N", 0.0, 0.0, 0.0683], ["N", 0.1667, 0.3333, 0.0683], ["N", 0.3333, 0.6667, 0.0683], ["N", 0.3333, 0.1667, 0.0683], ["N", 0.5, 0.5, 0.0683], ["N", 0.6667, 0.8333, 0.0683], ["N", 0.5, 0.0, 0.0683], ["N", 0.6667, 0.3333, 0.0683], ["N", 0.8333, 0.6667, 0.0683], ["N", 0.8333, 0.1667, 0.0683], ["Ga", 0.0, 0.5, 0.1095], ["Ga", 0.1667, 0.8333, 0.1095], ["Ga", 0.0, 0.0, 0.1095], ["Ga", 0.1667, 0.3333, 0.1095], ["Ga", 0.3333, 0.6667, 0.1095], ["Ga", 0.3333, 0.1667, 0.1095], ["Ga", 0.5, 0.5, 0.1095], ["Ga", 0.6667, 0.8333, 0.1095], ["Ga", 0.5, 0.0, 0.1095], ["Ga", 0.6667, 0.3333, 0.1095], ["Ga", 0.8333, 0.6667, 0.1095], ["Ga", 0.8333, 0.1667, 0.1095], ["N", 0.1667, 0.6667, 0.123], ["N", 0.3333, 1.0, 0.123], ["N", 0.1667, 0.1667, 0.123], ["N", 0.3333, 0.5, 0.123], ["N", 0.5, 0.8333, 0.123], ["N", 0.5, 0.3333, 0.123], ["N", 0.6667, 0.6667, 0.123], ["N", 0.8333, 1.0, 0.123], ["N", 0.6667, 0.1667, 0.123], ["N", 0.8333, 0.5, 0.123], ["N", 0.0, 0.8333, 0.123], ["N", 1.0, 0.3333, 0.123], ["Ga", 0.1667, 0.6667, 0.1643], ["Ga", 0.3333, 1.0, 0.1643], ["Ga", 0.1667, 0.1667, 0.1643], ["Ga", 0.3333, 0.5, 0.1643], ["Ga", 0.5, 0.8333, 0.1643], ["Ga", 0.5, 0.3333, 0.1643], ["Ga", 0.6667, 0.6667, 0.1643], ["Ga", 0.8333, 1.0, 0.1643], ["Ga", 0.6667, 0.1667, 0.1643], ["Ga", 0.8333, 0.5, 0.1643], ["Ga", 0.0, 0.8333, 0.1643], ["Ga", 1.0, 0.3333, 0.1643], ["N", 0.0, 0.5, 0.1778], ["N", 0.1667, 0.8333, 0.1778], ["N", 0.0, 0.0, 0.1778], ["N", 0.1667, 0.3333, 0.1778], ["N", 0.3333, 0.6667, 0.1778], ["N", 0.3333, 0.1667, 0.1778], ["N", 0.5, 0.5, 0.1778], ["N", 0.6667, 0.8333, 0.1778], ["N", 0.5, 0.0, 0.1778], ["N", 0.6667, 0.3333, 0.1778], ["N", 0.8333, 0.6667, 0.1778], ["N", 0.8333, 0.1667, 0.1778], ["Ga", 0.0, 0.5, 0.2191], ["Ga", 0.1667, 0.8333, 0.2191], ["Ga", 0.0, 0.0, 0.2191], ["Ga", 0.1667, 0.3333, 0.2191], ["Ga", 0.3333, 0.6667, 0.2191], ["Ga", 0.3333, 0.1667, 0.2191], ["Ga", 0.5, 0.5, 0.2191], ["Ga", 0.6667, 0.8333, 0.2191], ["Ga", 0.5, 0.0, 0.2191], ["Ga", 0.6667, 0.3333, 0.2191], ["Ga", 0.8333, 0.6667, 0.2191], ["Ga", 0.8333, 0.1667, 0.2191], ["N", 0.1667, 0.6667, 0.2326], ["N", 0.3333, 1.0, 0.2326], ["N", 0.1667, 0.1667, 0.2326], ["N", 0.3333, 0.5, 0.2326], ["N", 0.5, 0.8333, 0.2326], ["N", 0.5, 0.3333, 0.2326], ["N", 0.6667, 0.6667, 0.2326], ["N", 0.8333, 1.0, 0.2326], ["N", 0.6667, 0.1667, 0.2326], ["N", 0.8333, 0.5, 0.2326], ["N", 0.0, 0.8333, 0.2326], ["N", 1.0, 0.3333, 0.2326], ["H", 0.3333, 1.0, 0.2541], ["H", 0.1667, 0.1667, 0.2541], ["H", 0.3333, 0.5, 0.2541], ["H", 0.5, 0.8333, 0.2541], ["H", 0.6667, 0.6667, 0.2541], ["H", 0.6667, 0.1667, 0.2541], ["H", 0.8333, 0.5, 0.2541], ["H", 0.0, 0.8333, 0.2541], ["H", 1.0, 0.3333, 0.2541], ["Hf", 0.3179, 0.8215, 0.939], ["Hf", 0.4839, 0.2071, 0.8163], ["O", 0.6667, 0.2316, 0.7916], ["O", 0.0673, 0.967, 0.6862], ["O", 0.0017, 0.8033, 0.9015], ["O", 0.6942, 0.3957, 0.742], ["O", 0.3145, 0.0873, 0.84], ["O", 0.9868, 0.0451, 0.9115], ["O", 0.6512, 0.315, 0.9597], ["O", 0.1446, 0.5181, 0.8603], ["Hf", 0.5354, 0.7033, 0.9372], ["Hf", 0.84, 0.9987, 0.9417], ["O", 0.8598, 0.4763, 0.9039], ["O", 0.5947, 0.1347, 0.9003], ["O", 0.7842, 0.5514, 0.7929], ["O", 0.031, 0.5012, 0.6309], ["O", 0.6545, 0.1099, 0.7397], ["O", 0.9792, 0.977, 0.9647], ["O", 0.643, 0.306, 0.6332], ["Tb", 0.0803, 0.5274, 0.7126], ["O", 0.7371, 0.1745, 0.6834], ["Hf", 0.8977, 0.895, 0.7152], ["O", 0.322, 0.9876, 0.9133], ["O", 0.5726, 0.5537, 0.7344], ["O", 0.3537, 0.7761, 0.7573], ["O", 0.0631, 0.3727, 0.6791], ["Tb", 0.9832, 0.8116, 0.6516], ["O", 0.391, 0.0007, 0.7298], ["O", 0.022, 0.4667, 0.8062], ["Tb", 0.8732, 0.8807, 0.8805], ["Hf", 0.829, 0.4829, 0.9452], ["O", 0.997, 0.99, 0.63], ["O", 0.333, 0.6969, 0.6287], ["O", 0.091, 0.6135, 0.7561], ["O", 0.9321, 0.8194, 0.8388], ["O", 0.9833, 0.4838, 0.9631], ["Hf", 0.0346, 0.6551, 0.8875], ["O", 0.4462, 0.8013, 0.9109], ["O", 0.6575, 0.817, 0.6339], ["Tb", 0.1293, 0.9824, 0.9331], ["O", 0.6021, 0.389, 0.8448], ["O", 0.004, 0.1094, 0.7304], ["O", 0.8852, 0.5145, 0.6924], ["O", 0.7088, 0.6393, 0.8722], ["Tb", 0.0748, 0.164, 0.6599], ["O", 0.2956, 0.6683, 0.8101], ["O", 0.3667, 0.6975, 0.9622], ["Hf", 0.8287, 0.1431, 0.7177], ["O", 0.2532, 0.4959, 0.7317], ["O", 0.4506, 0.6015, 0.7809], ["O", 0.5154, 0.549, 0.961], ["Hf", 0.5232, 0.4766, 0.8771], ["O", 0.1057, 0.0602, 0.7877], ["O", 0.8515, 0.7206, 0.7358], ["O", 0.4072, 0.5319, 0.8512], ["O", 0.832, 0.1665, 0.631], ["Tb", 0.8466, 0.361, 0.6564], ["Hf", 0.0539, 0.1856, 0.7699], ["Hf", 0.6121, 0.6274, 0.6545], ["O", 0.5822, 0.4527, 0.6812], ["O", 0.5216, 0.3332, 0.9038], ["Hf", 0.7416, 0.551, 0.7122], ["O", 0.1831, 0.6569, 0.9113], ["O", 0.5217, 0.9867, 0.6304], ["O", 0.1379, 0.8165, 0.8025], ["Hf", 0.2173, 0.5224, 0.6525], ["O", 0.4335, 0.5537, 0.9049], ["O", 0.8279, 0.6419, 0.9614], ["Tb", 0.4149, 0.966, 0.8715], ["O", 0.5041, 0.4616, 0.6292], ["O", 0.5718, 0.1189, 0.8414], ["O", 0.1318, 0.9206, 0.7362], ["O", 0.0546, 0.109, 0.8455], ["O", 0.2869, 0.2394, 0.6811], ["O", 0.2212, 0.6828, 0.6794], ["Hf", 0.3498, 0.8619, 0.6556], ["Hf", 0.4923, 0.7065, 0.8204], ["O", 0.6437, 0.6542, 0.8139], ["Tb", 0.8725, 0.4284, 0.7721], ["Hf", 0.7859, 0.6171, 0.8327], ["Hf", 0.1131, 0.9916, 0.8253], ["O", 0.4108, 0.5642, 0.6714], ["O", 0.9263, 0.566, 0.8497], ["Hf", 0.1223, 0.653, 0.8262], ["O", 0.1778, 0.8386, 0.632], ["O", 0.3921, 0.0586, 0.7834], ["Hf", 0.2666, 0.0631, 0.7069], ["O", 0.3146, 0.1703, 0.6265], ["O", 0.1631, 0.8324, 0.9608], ["Tb", 0.5182, 0.8875, 0.7272], ["O", 0.3906, 0.2354, 0.7303], ["O", 0.9036, 0.1645, 0.7949], ["O", 0.6703, 0.8531, 0.9651], ["O", 0.7944, 0.6523, 0.6309], ["Hf", 0.4925, 0.1742, 0.9316], ["O", 0.4753, 0.0037, 0.9592], ["O", 0.1931, 0.7872, 0.8605], ["Hf", 0.235, 0.8686, 0.7636], ["Hf", 0.4585, 0.2675, 0.6532], ["Tb", 0.7235, 0.3044, 0.8722], ["Hf", 0.3303, 0.6312, 0.8817], ["Hf", 0.6928, 0.0034, 0.6562], ["O", 0.8433, 0.1576, 0.9604], ["Hf", 0.7217, 0.1091, 0.8148], ["O", 0.9432, 0.3218, 0.7398], ["O", 0.7375, 0.9274, 0.7287], ["O", 0.7815, 0.7319, 0.6838], ["Tb", 0.3856, 0.4287, 0.7095], ["O", 0.3763, 0.0543, 0.6729], ["O", 0.8605, 0.0306, 0.6813], ["Hf", 0.5992, 0.5372, 0.7757], ["O", 0.7159, 0.8364, 0.9137], ["O", 0.4899, 0.3381, 0.7853], ["O", 0.8431, 0.2246, 0.8477], ["O", 0.6244, 0.9073, 0.8118], ["Hf", 0.5276, 0.1911, 0.7517], ["O", 0.1837, 0.3636, 0.7882], ["O", 0.449, 0.7904, 0.8567], ["O", 0.3249, 0.157, 0.9571], ["Hf", 0.2502, 0.562, 0.771], ["O", 0.1795, 0.3483, 0.63], ["O", 0.5181, 0.888, 0.6808], ["Tb", 0.062, 0.3162, 0.8335]]}, "structure_after_r2scan": {"lattice_angstrom": [[9.567, 5.524, 0.0], [-9.567, 5.524, 0.0], [0.0, 0.0, 47.422]], "sites_fractional": [["Ga", 0.0067, 0.5018, 0.5921], ["Ga", 0.17, 0.8332, 0.5922], ["Ga", 0.9992, 0.9985, 0.5914], ["Ga", 0.1686, 0.3336, 0.5913], ["Ga", 0.3366, 0.6722, 0.59], ["Ga", 0.3292, 0.1638, 0.5887], ["Ga", 0.4971, 0.4918, 0.5906], ["Ga", 0.6657, 0.83, 0.5929], ["Ga", 0.5048, 0.0006, 0.5911], ["Ga", 0.6617, 0.3279, 0.5929], ["Ga", 0.8253, 0.6597, 0.5921], ["Ga", 0.8358, 0.1676, 0.5915], ["N", 0.1678, 0.6682, 0.5773], ["N", 0.3357, 0.998, 0.578], ["N", 0.1625, 0.1654, 0.577], ["N", 0.335, 0.5019, 0.5782], ["N", 0.5048, 0.8348, 0.5775], ["N", 0.5003, 0.3294, 0.5768], ["N", 0.6626, 0.6638, 0.5782], ["N", 0.8309, 0.997, 0.5787], ["N", 0.6689, 0.1676, 0.5781], ["N", 0.8327, 0.4956, 0.5798], ["N", 0.9982, 0.8282, 0.5793], ["N", 0.0017, 0.3332, 0.5779], ["Ga", 0.1664, 0.6669, 0.5367], ["Ga", 0.3338, 0.9992, 0.5369], ["Ga", 0.1655, 0.1667, 0.5364], ["Ga", 0.3336, 0.5002, 0.537], ["Ga", 0.5013, 0.8338, 0.5368], ["Ga", 0.5009, 0.3332, 0.5364], ["Ga", 0.6662, 0.6669, 0.5371], ["Ga", 0.8326, 0.9994, 0.5374], ["Ga", 0.667, 0.1672, 0.5371], ["Ga", 0.8332, 0.4991, 0.5378], ["Ga", 0.9999, 0.8324, 0.5376], ["Ga", 0.0002, 0.3333, 0.5371], ["N", 0.0, 0.5, 0.5234], ["N", 0.1667, 0.8333, 0.5234], ["N", 0.0, 0.0, 0.5234], ["N", 0.1667, 0.3333, 0.5234], ["N", 0.3333, 0.6667, 0.5234], ["N", 0.3333, 0.1667, 0.5234], ["N", 0.5, 0.5, 0.5234], ["N", 0.6667, 0.8333, 0.5234], ["N", 0.5, 0.0, 0.5234], ["N", 0.6667, 0.3333, 0.5234], ["N", 0.8333, 0.6667, 0.5234], ["N", 0.8333, 0.1667, 0.5234], ["Ga", 0.0, 0.5, 0.4821], ["Ga", 0.1667, 0.8333, 0.4821], ["Ga", 0.0, 0.0, 0.4821], ["Ga", 0.1667, 0.3333, 0.4821], ["Ga", 0.3333, 0.6667, 0.4821], ["Ga", 0.3333, 0.1667, 0.4821], ["Ga", 0.5, 0.5, 0.4821], ["Ga", 0.6667, 0.8333, 0.4821], ["Ga", 0.5, 0.0, 0.4821], ["Ga", 0.6667, 0.3333, 0.4821], ["Ga", 0.8333, 0.6667, 0.4821], ["Ga", 0.8333, 0.1667, 0.4821], ["N", 0.1667, 0.6667, 0.4686], ["N", 0.3333, 1.0, 0.4686], ["N", 0.1667, 0.1667, 0.4686], ["N", 0.3333, 0.5, 0.4686], ["N", 0.5, 0.8333, 0.4686], ["N", 0.5, 0.3333, 0.4686], ["N", 0.6667, 0.6667, 0.4686], ["N", 0.8333, 1.0, 0.4686], ["N", 0.6667, 0.1667, 0.4686], ["N", 0.8333, 0.5, 0.4686], ["N", 0.0, 0.8333, 0.4686], ["N", 1.0, 0.3333, 0.4686], ["Ga", 0.1667, 0.6667, 0.4274], ["Ga", 0.3333, 1.0, 0.4274], ["Ga", 0.1667, 0.1667, 0.4274], ["Ga", 0.3333, 0.5, 0.4274], ["Ga", 0.5, 0.8333, 0.4274], ["Ga", 0.5, 0.3333, 0.4274], ["Ga", 0.6667, 0.6667, 0.4274], ["Ga", 0.8333, 1.0, 0.4274], ["Ga", 0.6667, 0.1667, 0.4274], ["Ga", 0.8333, 0.5, 0.4274], ["Ga", 0.0, 0.8333, 0.4274], ["Ga", 1.0, 0.3333, 0.4274], ["N", 0.0, 0.5, 0.4139], ["N", 0.1667, 0.8333, 0.4139], ["N", 0.0, 0.0, 0.4139], ["N", 0.1667, 0.3333, 0.4139], ["N", 0.3333, 0.6667, 0.4139], ["N", 0.3333, 0.1667, 0.4139], ["N", 0.5, 0.5, 0.4139], ["N", 0.6667, 0.8333, 0.4139], ["N", 0.5, 0.0, 0.4139], ["N", 0.6667, 0.3333, 0.4139], ["N", 0.8333, 0.6667, 0.4139], ["N", 0.8333, 0.1667, 0.4139], ["Ga", 0.0, 0.5, 0.3726], ["Ga", 0.1667, 0.8333, 0.3726], ["Ga", 0.0, 0.0, 0.3726], ["Ga", 0.1667, 0.3333, 0.3726], ["Ga", 0.3333, 0.6667, 0.3726], ["Ga", 0.3333, 0.1667, 0.3726], ["Ga", 0.5, 0.5, 0.3726], ["Ga", 0.6667, 0.8333, 0.3726], ["Ga", 0.5, 0.0, 0.3726], ["Ga", 0.6667, 0.3333, 0.3726], ["Ga", 0.8333, 0.6667, 0.3726], ["Ga", 0.8333, 0.1667, 0.3726], ["N", 0.1667, 0.6667, 0.3591], ["N", 0.3333, 1.0, 0.3591], ["N", 0.1667, 0.1667, 0.3591], ["N", 0.3333, 0.5, 0.3591], ["N", 0.5, 0.8333, 0.3591], ["N", 0.5, 0.3333, 0.3591], ["N", 0.6667, 0.6667, 0.3591], ["N", 0.8333, 1.0, 0.3591], ["N", 0.6667, 0.1667, 0.3591], ["N", 0.8333, 0.5, 0.3591], ["N", 0.0, 0.8333, 0.3591], ["N", 1.0, 0.3333, 0.3591], ["H", 0.3333, 1.0, 0.3376], ["H", 0.1667, 0.1667, 0.3376], ["H", 0.3333, 0.5, 0.3376], ["H", 0.5, 0.8333, 0.3376], ["H", 0.6667, 0.6667, 0.3376], ["H", 0.6667, 0.1667, 0.3376], ["H", 0.8333, 0.5, 0.3376], ["H", 0.0, 0.8333, 0.3376], ["H", 1.0, 0.3333, 0.3376], ["Ga", 0.0017, 0.5021, 0.0009], ["Ga", 0.1648, 0.8351, 0.9998], ["Ga", 0.9957, 0.9968, 0.0026], ["Ga", 0.1668, 0.3345, 0.0066], ["Ga", 0.3377, 0.6715, 0.0004], ["Ga", 0.3344, 0.1678, 0.9966], ["Ga", 0.5061, 0.5085, 0.9972], ["Ga", 0.6678, 0.8372, 0.003], ["Ga", 0.4993, 0.0018, 0.9983], ["Ga", 0.6628, 0.3304, 0.0005], ["Ga", 0.8328, 0.6685, 0.9995], ["Ga", 0.8335, 0.168, 0.9987], ["N", 0.1692, 0.6693, 0.0133], ["N", 0.3329, 0.0034, 0.0129], ["N", 0.1685, 0.167, 0.0128], ["N", 0.3353, 0.5024, 0.0129], ["N", 0.5, 0.8382, 0.0144], ["N", 0.4976, 0.3364, 0.0118], ["N", 0.6689, 0.6696, 0.0142], ["N", 0.8348, 0.0052, 0.0152], ["N", 0.6663, 0.1663, 0.0129], ["N", 0.8306, 0.4982, 0.0136], ["N", 0.9993, 0.8316, 0.0143], ["N", 0.9998, 0.3338, 0.014], ["Ga", 0.1672, 0.6676, 0.0545], ["Ga", 0.3337, 0.0007, 0.0539], ["Ga", 0.1678, 0.1652, 0.055], ["Ga", 0.336, 0.5024, 0.055], ["Ga", 0.5, 0.8351, 0.055], ["Ga", 0.4993, 0.3338, 0.0536], ["Ga", 0.6674, 0.6667, 0.0547], ["Ga", 0.8332, 0.001, 0.0554], ["Ga", 0.6662, 0.1659, 0.0542], ["Ga", 0.8323, 0.4998, 0.0545], ["Ga", 0.9996, 0.8318, 0.055], ["Ga", 0.9979, 0.3329, 0.0554], ["N", 0.0, 0.5, 0.0683], ["N", 0.1667, 0.8333, 0.0683], ["N", 0.0, 0.0, 0.0683], ["N", 0.1667, 0.3333, 0.0683], ["N", 0.3333, 0.6667, 0.0683], ["N", 0.3333, 0.1667, 0.0683], ["N", 0.5, 0.5, 0.0683], ["N", 0.6667, 0.8333, 0.0683], ["N", 0.5, 0.0, 0.0683], ["N", 0.6667, 0.3333, 0.0683], ["N", 0.8333, 0.6667, 0.0683], ["N", 0.8333, 0.1667, 0.0683], ["Ga", 0.0, 0.5, 0.1095], ["Ga", 0.1667, 0.8333, 0.1095], ["Ga", 0.0, 0.0, 0.1095], ["Ga", 0.1667, 0.3333, 0.1095], ["Ga", 0.3333, 0.6667, 0.1095], ["Ga", 0.3333, 0.1667, 0.1095], ["Ga", 0.5, 0.5, 0.1095], ["Ga", 0.6667, 0.8333, 0.1095], ["Ga", 0.5, 0.0, 0.1095], ["Ga", 0.6667, 0.3333, 0.1095], ["Ga", 0.8333, 0.6667, 0.1095], ["Ga", 0.8333, 0.1667, 0.1095], ["N", 0.1667, 0.6667, 0.123], ["N", 0.3333, 1.0, 0.123], ["N", 0.1667, 0.1667, 0.123], ["N", 0.3333, 0.5, 0.123], ["N", 0.5, 0.8333, 0.123], ["N", 0.5, 0.3333, 0.123], ["N", 0.6667, 0.6667, 0.123], ["N", 0.8333, 1.0, 0.123], ["N", 0.6667, 0.1667, 0.123], ["N", 0.8333, 0.5, 0.123], ["N", 0.0, 0.8333, 0.123], ["N", 1.0, 0.3333, 0.123], ["Ga", 0.1667, 0.6667, 0.1643], ["Ga", 0.3333, 1.0, 0.1643], ["Ga", 0.1667, 0.1667, 0.1643], ["Ga", 0.3333, 0.5, 0.1643], ["Ga", 0.5, 0.8333, 0.1643], ["Ga", 0.5, 0.3333, 0.1643], ["Ga", 0.6667, 0.6667, 0.1643], ["Ga", 0.8333, 1.0, 0.1643], ["Ga", 0.6667, 0.1667, 0.1643], ["Ga", 0.8333, 0.5, 0.1643], ["Ga", 0.0, 0.8333, 0.1643], ["Ga", 1.0, 0.3333, 0.1643], ["N", 0.0, 0.5, 0.1778], ["N", 0.1667, 0.8333, 0.1778], ["N", 0.0, 0.0, 0.1778], ["N", 0.1667, 0.3333, 0.1778], ["N", 0.3333, 0.6667, 0.1778], ["N", 0.3333, 0.1667, 0.1778], ["N", 0.5, 0.5, 0.1778], ["N", 0.6667, 0.8333, 0.1778], ["N", 0.5, 0.0, 0.1778], ["N", 0.6667, 0.3333, 0.1778], ["N", 0.8333, 0.6667, 0.1778], ["N", 0.8333, 0.1667, 0.1778], ["Ga", 0.0, 0.5, 0.2191], ["Ga", 0.1667, 0.8333, 0.2191], ["Ga", 0.0, 0.0, 0.2191], ["Ga", 0.1667, 0.3333, 0.2191], ["Ga", 0.3333, 0.6667, 0.2191], ["Ga", 0.3333, 0.1667, 0.2191], ["Ga", 0.5, 0.5, 0.2191], ["Ga", 0.6667, 0.8333, 0.2191], ["Ga", 0.5, 0.0, 0.2191], ["Ga", 0.6667, 0.3333, 0.2191], ["Ga", 0.8333, 0.6667, 0.2191], ["Ga", 0.8333, 0.1667, 0.2191], ["N", 0.1667, 0.6667, 0.2326], ["N", 0.3333, 1.0, 0.2326], ["N", 0.1667, 0.1667, 0.2326], ["N", 0.3333, 0.5, 0.2326], ["N", 0.5, 0.8333, 0.2326], ["N", 0.5, 0.3333, 0.2326], ["N", 0.6667, 0.6667, 0.2326], ["N", 0.8333, 1.0, 0.2326], ["N", 0.6667, 0.1667, 0.2326], ["N", 0.8333, 0.5, 0.2326], ["N", 0.0, 0.8333, 0.2326], ["N", 1.0, 0.3333, 0.2326], ["H", 0.3333, 1.0, 0.2541], ["H", 0.1667, 0.1667, 0.2541], ["H", 0.3333, 0.5, 0.2541], ["H", 0.5, 0.8333, 0.2541], ["H", 0.6667, 0.6667, 0.2541], ["H", 0.6667, 0.1667, 0.2541], ["H", 0.8333, 0.5, 0.2541], ["H", 0.0, 0.8333, 0.2541], ["H", 1.0, 0.3333, 0.2541], ["Hf", 0.3162, 0.8238, 0.9392], ["Hf", 0.4765, 0.2226, 0.8161], ["O", 0.6572, 0.2367, 0.7912], ["O", 0.0695, 0.9719, 0.686], ["O", 0.0112, 0.8175, 0.9004], ["O", 0.7002, 0.4035, 0.7417], ["O", 0.2957, 0.1251, 0.835], ["O", 0.9917, 0.0571, 0.9116], ["O", 0.6553, 0.3194, 0.9602], ["O", 0.1433, 0.5183, 0.8615], ["Hf", 0.5391, 0.7113, 0.9368], ["Hf", 0.8433, 0.0059, 0.9413], ["O", 0.8656, 0.487, 0.9045], ["O", 0.6072, 0.1406, 0.9022], ["O", 0.7892, 0.5578, 0.7932], ["O", 0.0337, 0.5056, 0.6306], ["O", 0.6574, 0.1183, 0.7387], ["O", 0.981, 0.9813, 0.9644], ["O", 0.6424, 0.3074, 0.6326], ["Tb", 0.0808, 0.5329, 0.7127], ["O", 0.7378, 0.1781, 0.6824], ["Hf", 0.904, 0.9023, 0.716], ["O", 0.3294, 0.9939, 0.9137], ["O", 0.5762, 0.5602, 0.7334], ["O", 0.3533, 0.7893, 0.7581], ["O", 0.0629, 0.3757, 0.679], ["Tb", 0.987, 0.8149, 0.6518], ["O", 0.3926, 0.0084, 0.7295], ["O", 0.0142, 0.4789, 0.8096], ["Tb", 0.8797, 0.896, 0.879], ["Hf", 0.8317, 0.4869, 0.9454], ["O", 0.9983, 0.9924, 0.6299], ["O", 0.3347, 0.6987, 0.6285], ["O", 0.0895, 0.6065, 0.7569], ["O", 0.9317, 0.8248, 0.8375], ["O", 0.9868, 0.4886, 0.963], ["Hf", 0.0405, 0.6643, 0.8881], ["O", 0.448, 0.8109, 0.9104], ["O", 0.659, 0.8191, 0.6335], ["Tb", 0.1336, 0.9923, 0.9324], ["O", 0.6046, 0.4011, 0.8444], ["O", 0.0088, 0.1193, 0.7283], ["O", 0.8884, 0.5218, 0.6918], ["O", 0.7088, 0.6475, 0.8722], ["Tb", 0.0748, 0.1674, 0.6603], ["O", 0.2964, 0.6725, 0.8107], ["O", 0.3702, 0.7032, 0.9621], ["Hf", 0.8287, 0.1446, 0.7162], ["O", 0.2587, 0.507, 0.7312], ["O", 0.4602, 0.6179, 0.7794], ["O", 0.5194, 0.556, 0.9606], ["Hf", 0.5254, 0.4842, 0.877], ["O", 0.0717, 0.0706, 0.786], ["O", 0.8509, 0.7256, 0.7369], ["O", 0.4079, 0.5345, 0.8511], ["O", 0.8347, 0.1693, 0.6306], ["Tb", 0.8467, 0.3675, 0.6561], ["Hf", 0.0394, 0.2103, 0.7675], ["Hf", 0.6155, 0.6308, 0.6547], ["O", 0.586, 0.4569, 0.6809], ["O", 0.5321, 0.3373, 0.9031], ["Hf", 0.7453, 0.5585, 0.7121], ["O", 0.1845, 0.6604, 0.9126], ["O", 0.5225, 0.9889, 0.6299], ["O", 0.1427, 0.8321, 0.8025], ["Hf", 0.219, 0.5257, 0.6527], ["O", 0.4363, 0.5606, 0.9051], ["O", 0.8317, 0.6467, 0.9613], ["Tb", 0.4365, 0.9635, 0.8749], ["O", 0.5063, 0.466, 0.629], ["O", 0.5564, 0.1255, 0.8418], ["O", 0.1318, 0.9315, 0.7364], ["O", 0.022, 0.0987, 0.8463], ["O", 0.2892, 0.2435, 0.6806], ["O", 0.2227, 0.6876, 0.6793], ["Hf", 0.3524, 0.8658, 0.6555], ["Hf", 0.4968, 0.7139, 0.8199], ["O", 0.6485, 0.6645, 0.8135], ["Tb", 0.8741, 0.4255, 0.7737], ["Hf", 0.7871, 0.6228, 0.8327], ["Hf", 0.0962, 0.0054, 0.8223], ["O", 0.4136, 0.5683, 0.6709], ["O", 0.9336, 0.584, 0.8509], ["Hf", 0.1273, 0.6694, 0.8261], ["O", 0.1819, 0.8427, 0.6315], ["O", 0.3888, 0.0729, 0.7825], ["Hf", 0.2696, 0.0705, 0.7068], ["O", 0.3175, 0.1743, 0.6263], ["O", 0.1646, 0.8386, 0.9609], ["Tb", 0.5196, 0.8937, 0.7273], ["O", 0.3968, 0.2441, 0.7295], ["O", 0.892, 0.194, 0.7937], ["O", 0.6747, 0.8584, 0.965], ["O", 0.7961, 0.6545, 0.6308], ["Hf", 0.4979, 0.1779, 0.9321], ["O", 0.4786, 0.0076, 0.9595], ["O", 0.2104, 0.7898, 0.862], ["Hf", 0.2412, 0.8872, 0.764], ["Hf", 0.4595, 0.2713, 0.6532], ["Tb", 0.7189, 0.3154, 0.8733], ["Hf", 0.3296, 0.632, 0.881], ["Hf", 0.6938, 0.0065, 0.6555], ["O", 0.846, 0.1636, 0.9607], ["Hf", 0.7107, 0.118, 0.8154], ["O", 0.9487, 0.3187, 0.7401], ["O", 0.7418, 0.9349, 0.7289], ["O", 0.7858, 0.7371, 0.6842], ["Tb", 0.3872, 0.4335, 0.7095], ["O", 0.3774, 0.0571, 0.6727], ["O", 0.8576, 0.0298, 0.6807], ["Hf", 0.6114, 0.5532, 0.7748], ["O", 0.718, 0.8472, 0.9132], ["O", 0.4954, 0.3559, 0.7845], ["O", 0.8313, 0.2309, 0.8482], ["O", 0.6225, 0.9166, 0.8114], ["Hf", 0.5329, 0.2019, 0.7514], ["O", 0.1769, 0.3775, 0.7878], ["O", 0.4622, 0.7917, 0.8571], ["O", 0.3304, 0.1638, 0.9573], ["Hf", 0.2598, 0.5762, 0.7703], ["O", 0.1816, 0.3529, 0.6299], ["O", 0.5207, 0.892, 0.6806], ["Tb", 0.0519, 0.3244, 0.8339]]}, "definitions": "The barrier for holes is the channel's valence edge less the insulator's, and that for electrons is the insulator's conduction edge less the channel's. By our own rule, the glass's valence edge passes over one filled level for every 20 anions, which in oxides usually puts it 0.2 to 0.7 eV under the highest, and with nitrogen can put it further. Its conduction edge passes over up to as many empty levels that are spread over fewer than ten atoms.", "run_times": ["r²SCAN and HSE06 on the channel's crystal in our DFT code (4 atoms): 11 s on 16 vCPUs (Intel Xeon).", "melt, quench and vibrations of the glass with PET-MAD, 6 runs (97 atoms): 1,595 to 2,672 s each on 4 vCPUs (AMD EPYC).", "r²SCAN relaxation of the glass in our DFT code, 6 runs (97 atoms): 107 to 1,004 s each on 16 vCPUs (AMD EPYC, Intel Xeon).", "levels of the glass in our DFT code, once with HSE06 and twice with dielectric-dependent PBE0, 6 runs (97 atoms): 552 to 1,578 s each on 16 vCPUs (AMD EPYC, Intel Xeon).", "melt and quench of the insulator on the channel with PET-MAD, 10 runs (291 atoms): 1,401 to 2,386 s each on 16 vCPUs (AMD EPYC).", "r²SCAN relaxation of the stack in our DFT code, 10 runs (381 atoms): 451 to 1,040 s each on 16 vCPUs (AMD EPYC, Intel Xeon)."]}